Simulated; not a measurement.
{"conductor": "TiSi (FeB type)", "space_group": "Pnma", "grain_boundary": "asymmetric 88° boundary (-3 -4 1)/(1 2 -1)", "series": ["Asymmetric high-angle grain boundaries in TiSi (FeB type)"], "method_of_the_energies": "Plane-wave PAW DFT in our DFT code, at 0 K, without vibrations or spin–orbit coupling. The periodic cell has 292 atoms, and two boundaries about 15 Å apart, which an inversion makes alike. r²SCAN relaxed its atoms (to 0.015 eV/Å, on a coarser mesh, and without the program's test for saddles) and its third vector. The energies are single points on a mesh of 16 k-points in the whole zone, in a single layer along the normal, with a Gaussian smearing of 0.15 eV extrapolated to none, and with the search for lower electronic states on. Those in PBEsol and RPBE are on r²SCAN's structures, scaled evenly to each method's own bulk volume. The plane waves fade out smoothly around 450 eV in r²SCAN, 450 eV in PBEsol and 450 eV in RPBE. The boundary's energy is the excess over the perfect crystal, strained as each grain is, on the same k-points in the plane, so that much of their error cancels.", "method_of_the_resistance": "Landauer transmission at zero bias between two semi-infinite perfect crystals, from plane-wave PAW DFT in our DFT code, in r²SCAN, PBEsol and LAK (the meta-GGA of Lebeda, Aschebrock and Kümmel), all on one structure. The junction's potential comes from a slab of 438 atoms, with about 15 Å or more of each crystal, k-points that span 38 Å or more, a Gaussian smearing of 0.1 eV and no search for lower electronic states. Each crystal's potential comes from a bulk run of its own. The plane waves fade out smoothly around 360 eV in r²SCAN, 330 eV in PBEsol and 570 eV in LAK. The conductance per area, G, is averaged over the electrons' energies at 300 K, with the atoms at rest, and is summed over 38 inequivalent k-points in r²SCAN, on a fixed mesh of 12×6. With G₁ and G₂ the perfect crystals' ballistic conductances, the specific resistance is 1/G − (1/G₁ + 1/G₂)/2, a formula that takes the arriving electrons' directions to be randomised. 1 fΩ m² is 10⁻¹⁵ Ω m². The junction is one boundary of the periodic cell, cut midway to the next on each side, and not relaxed again. The program's second, refined self-consistent run was left out.", "structure_found_by": "Learned potentials only proposed the structures. 4 independent searches, and one more from their best, made 8,674 trials on the learned PET-MAD-XS, many with annealing, that varied the grains' slide and the boundary's number of atoms, and exchanged unlike atoms, at the crystal's own composition. The learned PET-MAD ranked the best, and another learned potential annealed the lowest again. r²SCAN relaxed 15 candidates, and this is the lowest that ended soundly, as the relaxation's mesh ranked them. No larger repeat was tried, and the search kept the boundary to a layer about 10 Å thick.", "tests": "These tests began from our usual meshes, which have a single layer of k-points along the normal. We tested one randomly drawn high-angle boundary in each of nine conductors, in r²SCAN. Grains about 1.7 times as thick changed the energy by at most 3%. Outside MoSi2, they changed the resistance by 4% in Cu and by under 2% in the rest. In six, 18 Å of each crystal in place of 11, and a finer sum over k-points, each changed the resistance by under 1%. MoSi2's changed by 7% with a longer slab and by 2% with a finer sum. Searches twice as long, from other seeds, changed the energy by at most 1.9% for eight boundaries in elemental metals and eight in compounds, but two of their resistances by 5 and 9%. For one boundary each in CoAl, RhAl, IrAl, NiSi and NiSi2, 22 Å of each crystal in place of 15 changed the resistance by at most 0.4%, though a crystal's potential had strayed by up to 0.5 eV. On 15 ordered grain boundaries in 11 conductors, 25 Å of each crystal in the slab changed the resistance by at most 0.5%. As a second code, SIESTA with TBtrans repeated 21 of our smaller general boundaries and faults in PBEsol, on the same structures and by the same formula. Of those, 9 had guests, and all were drawn at random. Our DFT code's whole resistance differed from SIESTA's by a median 0.9%, and by at most 19%.", "lab_check": "We found no usable measurement of the resistance of a boundary or fault in such a compound. On elemental metals' clean boundaries this method missed its lab check, as in earlier studies, since real polycrystals resisted up to several times as much. These energies haven't been compared with measurements.", "geometry": {"chosen": "At random, from the boundaries with unlike planes on the two sides that fit a small periodic cell, are turned by over 15° and lie over 10° from a symmetric one. It stands for a general boundary, but isn't a draw from a real film's.", "lower grain": {"plane": "(-3 -4 1)", "along_x": "[1 -1 -1]"}, "upper grain": {"plane": "(1 2 -1)", "along_x": "[1 -1 -1]"}, "disorientation_deg": 88, "that_smallest_equivalent_rotation's_axis_from_the_boundary's_normal_deg": 28, "largest_strain_of_either_grain_in_the_plane_percent": 0.46, "r²SCAN_lattice_constants_A": [6.506, 3.631, 4.99]}, "doubts": ["Some of these results are doubtful; see the notes after them."], "energy_J_m2": {"r²SCAN": 1.35, "PBEsol": 1.32, "RPBE": 1.19}, "resistance": {"r²SCAN": {"specific_resistance_fOhm_m2": 5.95, "conductance_per_fOhm_m2": 0.09951, "perfect_crystal's_ballistic_conductance_per_fOhm_m2": 0.244, "percent_of_channels_reflected": 59.2, "percent_that_must_reflect_for_want_of_a_channel_at_the_same_wavevector_of_this_cell": 18.0, "change_in_the_resistance_on_every_other_k_point_percent": -2.2}, "PBEsol": {"specific_resistance_fOhm_m2": 5.77, "conductance_per_fOhm_m2": 0.103, "perfect_crystal's_ballistic_conductance_per_fOhm_m2": 0.254, "percent_of_channels_reflected": 59.4, "percent_that_must_reflect_for_want_of_a_channel_at_the_same_wavevector_of_this_cell": 17.0, "change_in_the_resistance_on_every_other_k_point_percent": -1.8}, "LAK": {"specific_resistance_fOhm_m2": 6.05, "conductance_per_fOhm_m2": 0.09788, "perfect_crystal's_ballistic_conductance_per_fOhm_m2": {"lower grain": 0.239, "upper grain": 0.24}, "percent_of_channels_reflected": {"lower grain": 59.1, "upper grain": 59.3}, "percent_that_must_reflect_for_want_of_a_channel_at_the_same_wavevector_of_this_cell": {"lower grain": 17.0, "upper grain": 18.0}, "change_in_the_resistance_on_every_other_k_point_percent": -2.0}}, "its_range_across_methods_as_percent_of_their_mean": 4.7, "resistivity_that_one_such_boundary_across_a_line_every_10_nm_would_add_uOhm_cm": {"r²SCAN": 59.5, "PBEsol": 57.7, "LAK": 60.5}, "resistance_over_that_of_a_wall_that_scatters_every_electron_at_random": {"r²SCAN": 1.5, "PBEsol": 1.5, "LAK": 1.5}, "copper_by_the_same_methods": {"of": "the mean of six asymmetric high-angle grain boundaries", "specific_resistance_fOhm_m2": {"r²SCAN": 0.185, "PBEsol": 0.184, "LAK": 0.19}, "this_one's_over_that": {"r²SCAN": 32, "PBEsol": 31, "LAK": 32}}, "another_form_of_this_boundary": {"about": "In r²SCAN, the next form, as the relaxation's mesh ranked them.", "energy_J_m2": 1.36, "specific_resistance_fOhm_m2": 6.31}, "the_boundary": {"about": "In r²SCAN, against the perfect crystal with as many atoms. An atom is disturbed if its dozen or so nearest neighbours lie, as a root mean square, over 0.24 Å from their places on either side, where one of the wrong element counts as missing.", "repeat's_area_A2": 142.8, "excess_volume_A3_per_A2": 0.14, "disturbed_atoms_per_nm2": 36.4, "thickness_of_their_layer_A": 7.1, "change_in_pairs_within_2.97_A_per_nm2": {"Si–Si": 1.4, "Si–Ti": -5.6, "Ti–Ti": 4.9}, "shortest_distances_A": {"Si–Si": {"here": 2.25, "in_the_bulk": 2.39}, "Si–Ti": {"here": 2.4, "in_the_bulk": 2.56}, "Ti–Ti": {"here": 2.8, "in_the_bulk": 3.19}}, "roomiest_hole's_distance_to_its_atoms_A": {"here": 2.2, "in_the_bulk": 2.04}}, "structure": {"repeat_in_the_plane_A": [[8.9674, 0.0, 0.0], [-3.7484, 15.9242, 0.0]], "lower_crystal": {"fills_the_heights_below_A": -0.413, "vectors_A": [[-8.9674, 0.0, 0.0], [3.7484, -15.9242, 0.0], [-2.8107, 4.065, 0.8259]], "atoms_A": [["Ti", 5.362, 2.418, 2.352], ["Ti", 2.268, 1.983, 1.778], ["Ti", 3.924, 4.84, 0.742], ["Ti", 3.706, -0.439, 3.388], ["Si", 3.39, 3.896, 3.075], ["Si", 4.24, 0.505, 1.055], ["Si", 5.986, 3.229, -0.01], ["Si", 1.643, 1.172, 4.139]]}, "atoms_between_A": [["Si", 1.923, 3.566, -0.272], ["Ti", 1.081, 6.16, -0.16], ["Ti", 6.734, 0.786, -0.103], ["Si", 6.011, 3.25, -0.081], ["Si", -0.792, 12.674, 0.081], ["Ti", -1.515, 15.138, 0.103], ["Ti", 4.138, 9.764, 0.16], ["Si", 3.296, 12.358, 0.272], ["Si", -0.901, 7.637, 0.615], ["Ti", 3.946, 4.858, 0.685], ["Ti", -1.753, 10.193, 0.77], ["Si", 3.192, 7.309, 0.795], ["Si", 0.17, 0.829, 0.829], ["Ti", -0.557, 3.302, 0.843], ["Ti", 1.316, 13.835, 0.959], ["Si", 4.239, 0.497, 1.051], ["Si", 5.247, 11.66, 1.499], ["Ti", 4.44, 14.26, 1.55], ["Si", 6.357, 4.923, 1.587], ["Ti", 1.107, 8.88, 1.641], ["Si", 0.344, 11.332, 1.699], ["Ti", 5.582, 7.378, 1.724], ["Ti", 2.26, 1.969, 1.752], ["Si", 1.444, 4.589, 1.811], ["Si", 2.46, 15.755, 2.214], ["Ti", 5.4, 2.408, 2.285], ["Si", -2.438, 15.399, 2.48], ["Ti", -1.723, 12.919, 2.492], ["Si", 3.496, 8.991, 2.537], ["Ti", -0.512, 6.065, 2.576], ["Ti", 2.758, 11.435, 2.6], ["Si", -1.387, 8.617, 2.785], ["Si", 3.424, 3.878, 2.967], ["Ti", 2.556, 6.502, 3.136], ["Si", 7.476, 3.573, 3.199], ["Ti", 8.224, 1.098, 3.209], ["Si", 0.681, 13.052, 3.31], ["Ti", -0.04, 15.498, 3.412], ["Ti", 5.603, 10.114, 3.565], ["Si", 4.792, 12.698, 3.602], ["Ti", 5.426, 5.191, 3.964], ["Si", 0.557, 7.947, 4.038], ["Ti", 0.91, 3.569, 4.076], ["Ti", -0.303, 10.559, 4.089], ["Si", 4.666, 7.698, 4.098], ["Si", 1.654, 1.117, 4.141], ["Ti", 2.81, 14.201, 4.202], ["Si", 5.747, 0.824, 4.314], ["Ti", -3.042, 14.623, 4.866], ["Si", -1.109, 5.212, 4.881], ["Si", 1.805, 11.759, 4.915], ["Ti", 3.741, 2.268, 4.978], ["Si", -2.343, 12.0, 4.983], ["Ti", 2.564, 9.261, 5.001], ["Si", 2.842, 4.858, 5.01], ["Ti", 7.018, 7.674, 5.157], ["Ti", 6.884, 2.699, 5.537], ["Si", 7.663, 0.149, 5.591], ["Ti", -0.333, 13.38, 5.65], ["Ti", 4.138, 11.749, 5.862], ["Si", 2.894, -0.016, 5.935], ["Si", 4.958, 9.132, 6.089], ["Ti", 0.967, 6.408, 6.132], ["Si", 4.884, 4.091, 6.166], ["Ti", 4.098, 6.578, 6.18], ["Si", 0.133, 9.042, 6.193], ["Si", -0.036, 3.764, 6.412], ["Ti", 0.734, 1.36, 6.491], ["Si", 2.038, 13.616, 6.523], ["Ti", 5.299, 0.128, 6.744], ["Ti", 2.428, 3.741, 7.15], ["Ti", 0.877, 11.302, 7.166], ["Ti", -1.994, 10.263, 7.194], ["Ti", 6.901, 5.322, 7.222], ["Si", -2.314, 14.659, 7.315], ["Si", 2.68, 8.019, 7.466], ["Si", -1.126, 7.623, 7.633], ["Si", 7.421, 1.379, 7.747], ["Ti", 4.104, 14.794, 7.91], ["Si", -1.168, 12.622, 8.041], ["Si", 3.209, 12.504, 8.09], ["Si", 4.521, 5.166, 8.181], ["Ti", 3.842, 10.189, 8.217], ["Ti", 5.427, 2.712, 8.23], ["Si", 0.468, 4.957, 8.267], ["Ti", 5.369, 7.57, 8.475], ["Ti", 2.899, 0.991, 8.475], ["Ti", 0.85, 8.983, 8.809], ["Si", 5.703, 11.816, 8.944], ["Ti", 0.936, 13.836, 8.966], ["Si", 7.555, 3.816, 9.149], ["Si", 0.41, 0.877, 9.223], ["Ti", 2.465, 6.048, 9.232], ["Si", 3.405, 3.415, 9.393], ["Si", 5.37, 0.431, 9.396], ["Si", 1.776, 11.263, 9.444], ["Si", -1.573, 8.947, 9.565], ["Ti", -2.352, 14.204, 9.795], ["Si", 3.355, 8.43, 9.842], ["Ti", -0.637, 6.402, 9.908], ["Ti", -0.686, 11.249, 10.185], ["Ti", 1.037, 3.307, 10.205], ["Ti", 5.557, 4.868, 10.432], ["Ti", 3.786, 12.754, 10.457], ["Si", -0.324, 15.523, 10.613], ["Ti", 7.252, 1.845, 10.679], ["Si", 4.466, 15.214, 10.694], ["Ti", 5.356, 9.815, 10.774], ["Si", 1.384, 7.607, 10.883], ["Si", 6.244, 7.293, 10.94], ["Si", 1.352, 12.68, 11.262], ["Si", 3.136, 4.714, 11.327], ["Ti", 4.175, 2.091, 11.343], ["Si", -2.727, 12.236, 11.356], ["Si", -0.942, 4.364, 11.423], ["Ti", 2.306, 10.056, 11.538], ["Ti", 2.109, 15.08, 11.72], ["Ti", 1.337, 0.646, 11.813], ["Ti", 3.892, 7.088, 11.917], ["Ti", -0.614, 8.653, 12.023], ["Ti", -0.764, 13.583, 12.347], ["Si", 6.108, 3.407, 12.43], ["Ti", 1.038, 5.627, 12.464], ["Si", 4.289, 11.354, 12.471], ["Si", 2.041, 3.022, 12.558], ["Si", 0.189, 11.021, 12.585], ["Si", 7.913, 0.532, 12.784], ["Si", 3.818, 0.153, 12.944], ["Si", 5.964, 8.514, 12.948], ["Ti", 5.108, 13.903, 12.958], ["Ti", 6.916, 5.955, 13.096], ["Si", 1.894, 8.113, 13.139], ["Ti", -0.359, 2.923, 13.459], ["Ti", -2.212, 10.891, 13.498], ["Ti", 2.263, 12.431, 13.637], ["Ti", 4.106, 4.473, 13.664], ["Si", -1.888, 15.201, 13.986], ["Ti", 5.792, 1.452, 14.0], ["Ti", 3.886, 9.415, 14.118], ["Si", 3.019, 14.835, 14.129], ["Si", -0.076, 7.238, 14.134], ["Si", 4.836, 6.864, 14.283], ["Si", -0.157, 12.307, 14.531], ["Si", 1.702, 4.335, 14.56], ["Ti", 2.694, 1.762, 14.666], ["Si", 4.748, 11.95, 14.689], ["Si", 6.603, 3.987, 14.699], ["Ti", 0.778, 9.731, 14.753], ["Ti", 0.614, 14.694, 15.063], ["Ti", 2.434, 6.71, 15.206]], "upper_crystal": {"fills_the_heights_above_A": 15.206, "vectors_A": [[1.8742, -7.9621, 0.0], [8.9674, 0.0, 0.0], [2.8072, 3.802, 1.651]], "atoms_A": [["Ti", 3.9, 9.429, 14.054], ["Ti", 0.802, 9.734, 14.706], ["Ti", 2.459, 6.727, 15.128], ["Ti", 2.243, 12.435, 13.633], ["Si", 1.929, 8.134, 13.041], ["Si", 2.773, 11.028, 15.72], ["Si", 4.52, 8.144, 16.197], ["Si", 0.182, 11.018, 12.564]]}}, "notes_on_the_results": {"doubts": ["In r²SCAN another form, within 0.02 J/m² of this one, resists 6% more.", "In r²SCAN, PBEsol and LAK: a crystal's potential in the slab strays from its bulk's by over 0.15 eV somewhere, so the slab may be too short."]}, "run_times": ["r²SCAN relaxation of the bulk, in our DFT code (8 atoms): 14 s on one H100.", "r²SCAN relaxation of the two strained crystals, in our DFT code (8 atoms): 30 s on one H100.", "search for the boundary's low forms, on the learned potentials PET-MAD-XS and PET-MAD, 5 runs: 7,298 to 7,381 s each on 32 vCPUs (AMD EPYC, Intel Xeon).", "anneals by molecular dynamics, and relaxations with a learned potential, and not DFT, 3 runs (292 to 300 atoms): 568 to 714 s each on one shared H100.", "r²SCAN relaxation of a form of the boundary, in our DFT code, 15 runs (288 to 320 atoms): 15 to 24 s each on one H100.", "r²SCAN single points of the grains' perfect crystals, in our DFT code, 2 runs (8 atoms): 8 to 16 s each on one H100.", "r²SCAN single point of the bicrystal, in our DFT code, 2 runs (292 to 296 atoms): 102 to 194 s each on one H100.", "PBEsol relaxation of the bulk, in our DFT code (8 atoms): 16 s on one H100.", "PBEsol single point of the bicrystal, in our DFT code (292 atoms): 54 s on one H100.", "PBEsol single points of the grains' perfect crystals, in our DFT code (8 atoms): 89 s on 16 vCPUs (Intel Xeon).", "RPBE relaxation of the bulk, in our DFT code (8 atoms): 15 s on one H100.", "RPBE single point of the bicrystal, in our DFT code (292 atoms): 58 s on one H100.", "RPBE single points of the grains' perfect crystals, in our DFT code (8 atoms): 122 s on 16 vCPUs (Intel Xeon).", "r²SCAN transmission in our DFT code, 2 runs (438 atoms): 227 to 241 s each on one H100.", "PBEsol transmission in our DFT code (438 atoms): 301 s on one H100.", "LAK transmission in our DFT code (438 atoms): 768 s on one H100."]}